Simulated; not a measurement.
{"subject": "rutile GeO₂ with Ta on 4.17% of the Ge sites (1.5×10²¹ cm⁻³)", "series": ["Dopants on 4.17% of the Ge sites of rutile GeO₂ (1.5×10²¹ cm⁻³)", "Ta on Ge in rutile GeO₂"], "host": {"name": "rutile GeO₂", "space_group": "P4_2/mnm", "conventional_vectors_ang": {"a": [4.412, 0.0, 0.0], "b": [0.0, 4.412, 0.0], "c": [0.0, 0.0, 2.87]}, "about": "Its lattice was relaxed beforehand in our DFT code, with r²SCAN.", "conduction_edge_at": "Γ", "valence_edge_at": "Γ"}, "cell": {"about": "One neutral dopant in a periodic cell with the undoped lattice, so the dopants form an ordered array, all of them substitutional, with no pairs, clusters or compensating defects. It doesn't show whether so much can be dissolved, or how much of it would be active in a real sample. In particular, one neutral dopant can't form a negative DX centre by taking another's electron.", "formula": "Ge23O48Ta", "nearest_dopants_apart_ang": 8.8, "vectors_ang": [[0.0, 8.823, 0.0], [-8.823, 0.0, 0.0], [4.412, 4.412, 8.61]]}, "structure": {"method": "r²SCAN in VASP 6.6.1 (our patched build), on a k-mesh of 3×3×3, through Γ, with our own optimiser. PBEsol first relaxed 6 starts with no symmetry in a cell of 72 atoms: the dopant on its site, with its neighbours moved out or in, with a bond broken in either of two ways, and shaken. r²SCAN then relaxed the lowest few there, each with the symmetry that it nearly had, and the best once more with no symmetry and a bond stretched. A form with less symmetry is taken only if it's lower by about 0.03 eV. In r²SCAN, a dopant whose valence differs from the replaced atom's began with a moment, and unless one is given lost it, or was lower without it. A hybrid's own relaxation, which wasn't run, might trap a carrier that this leaves free. On a k-mesh of 4×4×4, shifted off Γ, the best form's forces were large, so it was relaxed again there.", "site": "Ge site, beside 6 O", "point_group": "mmm", "keeps_the_site's_symmetry": true, "dopant's_move_ang": 0.0, "bonds_ang": ["O 1.984", "O 1.984", "O 1.993", "O 1.993", "O 1.993", "O 1.993"], "moment_bohr_magnetons": 0.86, "the_replaced_atom's_bonds_ang": ["O 1.878", "O 1.878", "O 1.878", "O 1.878", "O 1.908", "O 1.908"], "atoms_near_the_dopant_ang": ["Ta 0.000 0.000 0.000", "O 1.403 1.403 0.000", "O -1.403 -1.403 0.000", "O -0.881 0.881 1.555", "O -0.881 0.881 -1.555", "O 0.881 -0.881 1.555", "O 0.881 -0.881 -1.555", "Ge 0.000 0.000 -2.940", "Ge 0.000 0.000 2.940", "O -3.038 1.332 0.000", "O -1.332 3.038 0.000", "O 3.038 -1.332 0.000", "O 1.332 -3.038 0.000", "Ge -2.215 2.215 1.451", "Ge -2.215 2.215 -1.451", "Ge 2.215 -2.215 1.451", "Ge 2.215 -2.215 -1.451", "O 1.361 1.361 -2.874", "O -1.361 -1.361 2.874", "O -1.361 -1.361 -2.874", "O 1.361 1.361 2.874", "Ge 2.239 2.239 1.450", "Ge 2.239 2.239 -1.450", "Ge -2.239 -2.239 1.450", "Ge -2.239 -2.239 -1.450", "O 0.864 3.559 1.434", "O 3.559 0.864 1.434", "O 0.864 3.559 -1.434", "O 3.559 0.864 -1.434", "O -3.559 -0.864 1.434", "O -0.864 -3.559 1.434", "O -3.559 -0.864 -1.434", "O -0.864 -3.559 -1.434"]}, "lattice_strain": {"method": "r²SCAN in VASP 6.6.1 (our patched build): the doped cell's stress, less the undoped cell's and corrected for the plane waves' cutoff and the forces left on its atoms, over the host's stiffness. This is the strain that would free the cell, to first order, averaged over the dopant's orientations. It includes the free carriers' own effect. The bands below are at the undoped lattice, and the gap's further change is the undoped host's under this strain, in r²SCAN.", "known_error": "Against measured lattices, for 17 dopants in Si, Ge, diamond, GaAs, GaSb and two oxides, the median error in the strain over the dopants' density was 0.25 Å³, or 9%, with every sign right, which passed our check. In those oxides, Nb's in SrTiO₃ was 1% too large, and Sn's in In₂O₃ 37% too small. It has no layered host. ", "mean_linear_strain_percent": 0.469, "by_axis_percent": {"across c": 0.321, "along c": 0.765}, "linear_strain_over_the_dopants'_density_ang3": 3.14, "gap's_further_change_eV": -0.215}, "bands": {"method": "Each method is a self-consistent run in VASP 6.6.1 (our patched build) on the structure above, with a Gaussian smearing of 0.08 eV and no spin–orbit coupling. Our own script unfolds its orbitals by projecting them on the host's Bloch states. A doped cell's band edge is where most of the weight of the host's edge state has gone, so the dopant's own states may lie in the gap beyond it. Where the dopant splits degenerate states, an edge or valley is the mean of those that fold onto one k-point of the cell. Changes are from the same cell with no dopant, and an edge's own shift is against the mean potential at the cores of the host's atoms beyond the dopant's neighbours. A share on an atom is that of the weight within all the atoms' spheres. Carriers count as free where over half of their orbital (or 35%, if that gives a whole number of them) lies on the host's few states nearest the edge, or nearly all on its nearest dozen, and the edge itself holds some. Two filled orbitals that share one such state evenly count as one. The plane waves reach 430 eV, with the PAW files Ge_d_GW, O_GW and Ta_pv. The undoped host's Fermi surface for that many carriers comes from fine k-meshes of its primitive cell, in the same method, at 0 K, and gives the rigid bands' values. The unfolded band's shift and slope at one pair of k-points then give the values with the dopant, and those with the same carriers in a uniform background in its place. Those points lie away from the array's Bragg planes, on HSE06's surface for the nearest of 0.5, 1, 2 or 3 carriers in the cell. An ordered array also slows an orbital just by mixing in the host's states that it folds nearby, as a random alloy wouldn't. So the slope is divided by that which the same mixture of up to 14 of the nearest would have in the rigid bands. The Fermi level and the edges keep the array's repulsion between those states, except among nearly level ones, whose mean is taken. The optical mass is ne²/ε₀ωp², with ωp unscreened, so a measured plasma edge lies lower by about √ε∞. It has no enhancement by phonons. None of these functionals has the carriers' dynamical screening, which narrows a real doped crystal's gap, and only the hybrid has part of their exchange. The absorption edge is the lowest vertical transition that the carriers don't block, whether or not it's allowed, with no excitons or band tails. The band that holds no carriers is taken to shift as its edge does. The array folds host states near the conduction edge onto each other, and the dopant's self-consistent potential mixes them. The scattering potential is the root-mean-square matrix element between those that first become nearly level, about 1.54 eV from the edge and 0.73 Å⁻¹ apart, times the cell's volume. Where a second band is nearly level at the same wavevector, the mean includes the element with it too, which may be zero by symmetry. In the Born approximation the rate of scattering between them goes as its square. It isn't a mobility, and says nothing of scattering between other states. It's left out where the dopant mixes them strongly with further levels. Levels are from the doped cell's valence edge, and their ranges are over the k-points that were run. The dopant's own are the states with over a quarter of their weight on it, within the energies that were looked at. For these levels, an edge that isn't well defined is taken as the undoped cell's, aligned by the potential at the cores, or, in a cell with no free carriers or partly filled band, as its lowest empty level, if that is higher.", "known_error": "The masses missed our check against measured plasma energies: for 10 pairs of host and dopant, HSE06's median error was 32%, and the meta-GGAs' 19 to 34%. In HSE06, Mo in In₂O₃ got no mass, and counts as a miss. P in Ge was within 1%, Sn in In₂O₃ about 10% too light, C in GaAs 45% too heavy, and Nb in SrTiO₃ 65% too light. Two labs' masses for Al in ZnO themselves differ by a factor of 1.8. The rise of the absorption edge, or of the Fermi level over the valence edge, missed our check: for 10 donors in oxides and GaN, HSE06's was always above the measured one, by a median of 0.24 eV, or 82%, and the meta-GGAs' by 0.23 to 0.29 eV. It had the right order in 39 of the 41 pairs of one lab's samples that differ by over 0.05 eV. The gap's narrowing by carriers missed our check: for Si in β-Ga₂O₃ and Zn in GaAs, HSE06 gave only about 12% of that inferred from measurements, and the meta-GGAs about 5%. Which of a dopant's carriers are bound, and its own levels, weren't checked against measurements, and one dopant in a cell can't be a mixture of charge states. Mo on 6.25% of In₂O₃'s In sites has no free electrons here in HSE06, though measured Mo-doped films have 2 to 5×10²⁰ cm⁻³. In our tests on F in ZnO and Al in Si, a cutoff of 620 eV with finer grids moved the meta-GGAs' change of gap, Fermi level and mass by at most 1%. For Al in 54 atoms of Si, a finer k-mesh moved HSE06's by 3%, 1% and under 1%. The array's shape matters. For 147 dopants in two shapes of cell, scaled to one concentration, r²SCAN's change of gap differed by a median of 0.012 eV (28% of it), and for one in ten by over 0.04 eV, or more than its own size. Between two shapes of cell, for 120 donors and acceptors in r²SCAN, the dopant's effect on the Fermi level differed by a median of 0.006 eV (2% of its depth), and for one in ten by over 0.04 eV (9%). Its effect on the mass differed by under 4% of the mass for nine in ten. ", "HSE06, a screened hybrid": {"k_mesh": "2×2×2, shifted off Γ", "spin": "It was started with a moment, and the array's moments are all parallel. An edge's level is the two spins' mean.", "outcome": "It gives no free carriers.", "moment_bohr_magnetons": {"cell": 1.0, "in_the_dopant's_sphere": 0.72, "in_its_neighbours'": -0.06}, "undoped_gap_eV": 3.72, "gap_change_eV": 0.212, "conduction_edge": {"shift_eV": 0.199, "weight_kept_percent": 93, "on_the_dopant_percent": 1.0, "minority_spin_over_majority_eV": 0.005}, "valence_edge": {"shift_eV": -0.012, "weight_kept_percent": 99, "on_the_dopant_percent": 0.1, "minority_spin_over_majority_eV": -0.003}, "gap_between_the_cell's_filled_and_empty_bands_at_the_k_points_run_eV": 0.435, "conduction_band_at_the_level_that_one_electron_for_each_dopant_would_reach": {"slope_over_the_undoped_band's": 0.94, "with_only_the_seven_nearest_put_down_to_the_array": 0.94, "with_the_array's_own_slowing": 0.92, "weight_kept_percent": 95, "on_the_dopant_percent": 0.6, "mostly_in_its_shell": "d", "on_the_replaced_atom_when_undoped_percent": 2.4}, "scattering_potential_for_electrons_eV_ang3": 30.0, "impurity_bands_in_the_gap": [{"spin": "majority", "mean_eV": 3.48, "range_eV": [3.46, 3.49], "filled_percent": 100, "on_the_dopant_percent": 76, "on_its_neighbours_percent": 4, "can_hold_electrons": 1}], "dopant's_own_levels": [{"shell": "d", "lies": "in the gap", "spin": "majority", "mean_eV": 3.48, "range_eV": [3.48, 3.48], "filled_percent": 100, "on_the_dopant_percent": 77}, {"shell": "d", "lies": "in the conduction band", "spin": "majority", "mean_eV": 5.91, "range_eV": [5.77, 6.07], "filled_percent": 0, "on_the_dopant_percent": 50}, {"shell": "d", "lies": "in the conduction band", "spin": "minority", "mean_eV": 6.23, "range_eV": [6.07, 6.37], "filled_percent": 0, "on_the_dopant_percent": 46}, {"shell": "d", "lies": "in the conduction band", "spin": "majority", "mean_eV": 6.48, "range_eV": [6.42, 6.52], "filled_percent": 0, "on_the_dopant_percent": 76}, {"shell": "d", "lies": "in the conduction band", "spin": "minority", "mean_eV": 6.91, "range_eV": [6.82, 6.97], "filled_percent": 0, "on_the_dopant_percent": 72}], "energies_looked_at_eV": [-1.2, 7.4], "notes": ["The cell's own gap is narrower than that between these edges, since other states lie between them."]}, "r²SCAN, a meta-GGA": {"k_mesh": "4×4×4, shifted off Γ", "spin": "It was started with a moment, and the array's moments are all parallel. An edge's level is the two spins' mean.", "outcome": "States that aren't host-like lie at the Fermi level and pin it, so each dopant gives about 0.11 free electrons to the host's conduction band, or 1.6×10²⁰ cm⁻³. That is our estimate of what the band holds once it has one Fermi level with those states, whose own levels are held fixed. The run's coarse k-mesh counts 0.13. It's more sensitive still to the dopant's bonds, which are r²SCAN's in every method. ", "moment_bohr_magnetons": {"cell": 0.86, "in_the_dopant's_sphere": 0.6, "in_its_neighbours'": -0.05}, "undoped_gap_eV": 2.453, "gap_change_eV": 0.212, "conduction_edge": {"shift_eV": 0.178, "weight_kept_percent": 93, "on_the_dopant_percent": 1.5, "minority_spin_over_majority_eV": 0.02}, "valence_edge": {"shift_eV": -0.034, "weight_kept_percent": 99, "on_the_dopant_percent": 0.0, "minority_spin_over_majority_eV": 0.0}, "free_electrons": {"with_the_dopant": {"fermi_level_above_the_conduction_edge_eV": 0.355, "fermi_level_above_the_valence_edge_eV": 3.02, "absorption_edge's_rise_eV": 0.619}, "undoped_with_rigid_bands": {"fermi_level_above_the_conduction_edge_eV": 0.377, "absorption_edge's_rise_eV": 0.43, "optical_mass_in_electron_masses": 0.319, "optical_mass_by_axis": {"across c": 0.348, "along c": 0.274}, "unscreened_plasma_energy_eV": 0.842, "states_at_the_fermi_level_per_eV_cm3": 7.2e+20}, "rigid_bands'_change_with_spin_orbit_coupling": {"fermi_level's_depth_eV": 0.0, "optical_mass_percent": 0}}, "conduction_band_at_the_level_that_0.5_electrons_for_each_dopant_would_reach": {"slope_over_the_undoped_band's": 0.96, "with_only_the_seven_nearest_put_down_to_the_array": 0.95, "with_the_array's_own_slowing": 0.93, "weight_kept_percent": 95, "on_the_dopant_percent": 0.4, "on_the_replaced_atom_when_undoped_percent": 2.4}, "scattering_potential_for_electrons_eV_ang3": 26.0, "dopant's_own_levels": [{"shell": "d", "lies": "in the conduction band", "spin": "majority", "mean_eV": 3.0, "range_eV": [2.95, 3.01], "filled_percent": 87, "on_the_dopant_percent": 74}, {"shell": "d", "lies": "in the conduction band", "spin": "minority", "mean_eV": 4.6, "range_eV": [4.43, 4.84], "filled_percent": 0, "on_the_dopant_percent": 58}, {"shell": "d", "lies": "in the conduction band", "spin": "majority", "mean_eV": 4.72, "range_eV": [4.34, 5.04], "filled_percent": 0, "on_the_dopant_percent": 60}, {"shell": "d", "lies": "in the conduction band", "spin": "minority", "mean_eV": 5.29, "range_eV": [5.17, 5.41], "filled_percent": 0, "on_the_dopant_percent": 66}], "energies_looked_at_eV": [-1.2, 6.2], "notes": ["The sampled k-points lie too far beyond this Fermi surface to give a mass with the dopant."]}, "TASK, a meta-GGA made for band gaps": {"k_mesh": "4×4×4, shifted off Γ", "spin": "It was started with a moment, and the array's moments are all parallel. An edge's level is the two spins' mean.", "outcome": "It gives no free carriers.", "moment_bohr_magnetons": {"cell": 1.0, "in_the_dopant's_sphere": 0.75, "in_its_neighbours'": -0.12}, "undoped_gap_eV": 3.386, "gap_change_eV": 0.216, "conduction_edge": {"shift_eV": 0.193, "weight_kept_percent": 87, "on_the_dopant_percent": 2.7, "split_in_the_majority_spin_between": [{"shift_eV": -0.013, "weight_percent": 7}, {"shift_eV": 0.188, "weight_percent": 87}], "minority_spin_over_majority_eV": 0.009}, "valence_edge": {"shift_eV": -0.023, "weight_kept_percent": 99, "on_the_dopant_percent": 0.1, "minority_spin_over_majority_eV": -0.004}, "gap_between_the_cell's_filled_and_empty_bands_at_the_k_points_run_eV": 0.161, "conduction_band_at_the_level_that_one_electron_for_each_dopant_would_reach": {"slope_over_the_undoped_band's": 0.94, "with_only_the_seven_nearest_put_down_to_the_array": 0.93, "with_the_array's_own_slowing": 0.91, "weight_kept_percent": 94, "on_the_dopant_percent": 1.0, "mostly_in_its_shell": "d", "on_the_replaced_atom_when_undoped_percent": 2.4}, "scattering_potential_for_electrons_eV_ang3": 30.0, "impurity_bands_in_the_gap": [{"spin": "majority", "mean_eV": 3.42, "range_eV": [3.4, 3.44], "filled_percent": 100, "on_the_dopant_percent": 77, "on_its_neighbours_percent": 4, "can_hold_electrons": 1}], "dopant's_own_levels": [{"shell": "d", "lies": "in the gap", "spin": "majority", "mean_eV": 3.42, "range_eV": [3.41, 3.44], "filled_percent": 100, "on_the_dopant_percent": 77}, {"shell": "d", "lies": "in the conduction band", "spin": "majority", "mean_eV": 5.41, "range_eV": [5.05, 5.61], "filled_percent": 0, "on_the_dopant_percent": 68}, {"shell": "d", "lies": "in the conduction band", "spin": "minority", "mean_eV": 6.06, "range_eV": [5.48, 6.76], "filled_percent": 0, "on_the_dopant_percent": 58}], "energies_looked_at_eV": [-1.2, 7.1], "notes": ["The cell's own gap is narrower than that between these edges, since other states lie between them."]}, "LAK, a meta-GGA made for gaps and bonding": {"k_mesh": "4×4×4, shifted off Γ", "spin": "It was started with a moment, and the array's moments are all parallel. An edge's level is the two spins' mean.", "outcome": "It gives no free carriers.", "moment_bohr_magnetons": {"cell": 0.97, "in_the_dopant's_sphere": 0.68, "in_its_neighbours'": -0.05}, "undoped_gap_eV": 2.87, "conduction_edge": {"note": "It isn't well defined, since the dopant spreads its weight over levels that lie well apart.", "split_in_the_majority_spin_between": [{"shift_eV": 0.131, "weight_percent": 53}, {"shift_eV": 0.251, "weight_percent": 42}]}, "valence_edge": {"shift_eV": -0.022, "weight_kept_percent": 99, "on_the_dopant_percent": 0.1, "minority_spin_over_majority_eV": 0.0}, "gap_between_the_cell's_filled_and_empty_bands_at_the_k_points_run_eV": -0.024, "conduction_band_at_the_level_that_one_electron_for_each_dopant_would_reach": {"slope_over_the_undoped_band's": 0.94, "with_only_the_seven_nearest_put_down_to_the_array": 0.94, "with_the_array's_own_slowing": 0.92, "weight_kept_percent": 95, "on_the_dopant_percent": 0.7, "mostly_in_its_shell": "d", "on_the_replaced_atom_when_undoped_percent": 2.4}, "dopant's_own_levels": [{"shell": "d", "lies": "in the conduction band", "spin": "majority", "mean_eV": 3.1, "range_eV": [3.07, 3.11], "filled_percent": 97, "on_the_dopant_percent": 77}, {"shell": "d", "lies": "in the conduction band", "spin": "majority", "mean_eV": 5.16, "range_eV": [4.77, 5.46], "filled_percent": 0, "on_the_dopant_percent": 63}, {"shell": "d", "lies": "in the conduction band", "spin": "minority", "mean_eV": 5.21, "range_eV": [4.9, 5.36], "filled_percent": 0, "on_the_dopant_percent": 53}, {"shell": "d", "lies": "in the conduction band", "spin": "minority", "mean_eV": 5.81, "range_eV": [5.64, 5.88], "filled_percent": 0, "on_the_dopant_percent": 72}], "energies_looked_at_eV": [-1.2, 6.6], "notes": ["The cell's own gap is negative, as its filled and empty bands overlap."]}, "agreement": "The methods disagree on the number of free carriers. At the undoped lattice the gap widens in HSE06, r²SCAN and TASK."}, "run_times": ["PBEsol relaxation of a doped cell in VASP, 6 runs (72 atoms): 505 to 1,174 s each on 8 vCPUs (AMD EPYC).", "r²SCAN relaxation of a doped cell in VASP, 5 runs (72 atoms): 1,898 to 5,699 s each on 32 vCPUs (AMD EPYC, Intel Xeon).", "r²SCAN stress of the doped cell in VASP, 2 runs (72 atoms): 1,594 to 1,883 s each on 32 vCPUs (AMD EPYC).", "r²SCAN stress of the undoped cell in VASP (72 atoms): 632 s on 32 vCPUs (Intel Xeon).", "r²SCAN bands of the doped cell in VASP (72 atoms): 1,660 s on 32 vCPUs (AMD EPYC).", "r²SCAN bands of the undoped cell in VASP (72 atoms): 767 s on 32 vCPUs (AMD EPYC).", "TASK bands of the doped cell in VASP (72 atoms): 1,752 s on 32 vCPUs (Intel Xeon).", "TASK bands of the undoped cell in VASP (72 atoms): 548 s on 32 vCPUs (AMD EPYC).", "LAK bands of the doped cell in VASP (72 atoms): 1,669 s on 32 vCPUs (AMD EPYC).", "LAK bands of the undoped cell in VASP (72 atoms): 404 s on 32 vCPUs (AMD EPYC).", "HSE06 bands of the doped cell in VASP (72 atoms): 9,497 s on 32 vCPUs (Intel Xeon).", "HSE06 bands of the undoped cell in VASP (72 atoms): 4,300 s on 32 vCPUs (Intel Xeon)."]}